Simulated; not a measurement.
{"formula": "Dy5Au2Sb", "space_group": "I4/mcm", "property": "electric field gradients and quadrupole couplings", "method": {"name": "r²SCAN", "program": "our DFT code", "known_error": "These runs use's own PAW data, which differ from the ground state's."}, "notes": ["The gradients are for atoms at rest. Vzz is the tensor's principal value of largest size. A coupling is the size of eQVzz/h, for the isotope's tabulated quadrupole moment Q (Stone, IAEA, INDC(NDS)-0833, 2021). A site's number counts its element's sites in the structure's order.", "Spin–orbit coupling is left out, which can move the gradients at and beside Au and Sb. In our tests it moved some heavy elements' by next to nothing, and Bi's in Bi₂Se₃ by over half.", "In our tests on five metals of lanthanides with 4f in the core, each relaxed in both codes, our DFT code's and VASP's gradients at atoms other than the lanthanide and Pt differed by up to a quarter, and small ones and their asymmetries by more.", "Any hyperfine field from the 4f moments of Dy is left out.", "The remaining notes are on the crystal's structure and ground state.", "Dy is calculated as trivalent, with its 4f electrons held in the core, so their moment and levels are left out. Its PAW file is pslibrary's, regenerated with an added f projector that was set by agreement with VASP.", "The ground state's values with spin–orbit coupling are our DFT code's without it, plus the changes that VASP finds in r²SCAN, since our DFT code can't add it with our PAW files that hold 4f electrons in the core."], "caution": "Some of these results are doubtful; see the notes after them.", "structure": {"cell": {"a": 8.041, "c": 12.94}, "sites": [["Dy", "4c", 0, 0, 0], ["Dy", "16l", 0.1556, 0.6556, 0.142], ["Au", "8h", 0.363, 0.863, 0], ["Sb", "4a", 0, 0, 0.25]], "relaxed_in": "r²SCAN", "starting_structure": "a calculated one from the Materials Project"}, "values": {"sites": {"Dy1": {"Vzz_1e21_V_per_m2": null}, "Dy2": {"Vzz_1e21_V_per_m2": null}, "Au": {"Vzz_1e21_V_per_m2": -16.0, "asymmetry": 0.75, "Vzz_axis": "at right angles to c", "isotope": "197Au", "quadrupole_coupling_size_MHz": 211, "highest_NQR_line_MHz": 115}, "Sb": {"Vzz_1e21_V_per_m2": -5.67, "asymmetry": 0.0, "isotope": "121Sb", "quadrupole_coupling_size_MHz": 74.4, "highest_NQR_line_MHz": 22.3}}}, "ground_state": {"method": "r²SCAN", "program": "our DFT code", "energy_above_hull_meV_per_atom": null, "magnetic_order_without_4f_moments": "none"}, "notes_on_the_results": {"notes": ["In 10²¹ V/m², Vzz comes out as +16.6 (asymmetry 0.00) at Dy1 and −5.63 (asymmetry 0.02) at Dy2. That isn't given as a value, since the 4f electrons are frozen as a round shell, which leaves out their own gradient.", "By Löwdin's projections in our DFT code, Au's d orbitals hold 9.49 electrons, and dxy + dx²−y² − (dxz + dyz)/2 − dz² is +0.02, with z along the axis of Vzz. These counts move charge from anions to cations, so they compare only between sites with like neighbours, and to about 0.03 electron. A positive imbalance makes Vzz more positive, but uneven p orbitals, which aren't counted, often outweigh it.", "The gradient at Au is less sure than the known error says. Those of linear gold(I) were 11 to 38% too small, and those of square-planar gold(III) up to 1.9 mm/s off, most of all where the measured one is near zero.", "At Sb, a coarser mesh of k-points may change the gradient by up to a quarter, or by 0.04 × 10²¹ V/m² where it is small.", "The remaining notes are on the crystal's structure and ground state.", "We don't give the energy above the hull, which is in doubt."]}, "run_times": {"this_property": ["Our DFT code, r²SCAN single point with electric field gradients (16 atoms, 8×8×8 k-mesh): 2.8 min on 4 vCPUs (Intel Xeon).", "Our DFT code, r²SCAN single point with electric field gradients on a coarser k-mesh as a check (16 atoms, 6×6×6 k-mesh): 56 s on 4 vCPUs (Intel Xeon).", "Our DFT code, r²SCAN single point (16 atoms, 6×6×6 k-mesh): 53 s on 4 vCPUs (AMD EPYC).", "Together these used 18 vCPU-minutes."]}}